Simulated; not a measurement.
{"formula": "Rb4HgAs2", "space_group": "R-3m", "property": "spin–orbit splittings at the band edges", "method": {"name": "r²SCAN with spin–orbit coupling", "program": "dft", "known_error": "In our tests on 11 semiconductors with no atom heavier than tellurium, r²SCAN's split-off energies were typically 5% under the measured ones (in Carrier and Wei, arXiv:cond-mat/0403409), while its gaps are usually too narrow, and its spin splittings have had only one test against measurement (Sakano et al., arXiv:1205.3005)."}, "notes": ["The bands, and so the gap, were made self-consistent with spin–orbit coupling, with no atom moved.", "The crystal has an inversion, which with time reversal keeps every level twofold, so no band's spins are split.", "Coordinates of k are in the reciprocal axes of the conventional cell.", "The remaining notes are on the crystal's structure and ground state.", "Without spin–orbit coupling, a narrow gap in r²SCAN+rVV10 of a compound of Sb, Te, Hg or Tl can be too wide as well as too narrow."], "values": {"r²SCAN_gap_without_the_coupling_eV": 0.96, "r²SCAN_gap_with_the_coupling_eV": 0.96, "valence_top_at": "zone-boundary point k = (0.5, 0, 0.5)", "conduction_bottom_at": "Γ", "valence_spin_splitting_meV": 0, "valence_spin_splitting_coefficient_α_eV_Å": 0, "conduction_spin_splitting_meV": 0, "conduction_spin_splitting_coefficient_α_eV_Å": 0}, "structure": {"cell": {"a": 5.954, "c": 28.411}, "sites": [["Rb", "6c", 0, 0, 0.2074], ["Rb", "6c", 0, 0, 0.384], ["Hg", "3a", 0, 0, 0], ["As", "6c", 0, 0, 0.0874]], "relaxed_in": "r²SCAN+rVV10", "starting_structure": "a calculated one, made by putting other elements into a structure from the Materials Project or the Crystallography Open Database and relaxing it with the learned potential PET-OMat"}, "ground_state": {"method": "r²SCAN+rVV10", "program": "dft", "energy_above_hull_meV_per_atom": 0, "magnetic_order": "none"}, "notes_on_the_results": {"notes": ["Without the coupling, neither edge is a threefold level that lies clear of the other bands, so no split-off energy is given."]}, "run_times": {"this_property": ["r²SCAN single point, 2 runs (7 atoms): 5 s (32 k-points) and 11 s (196 k-points) on 4 vCPUs (AMD EPYC).", "r²SCAN single point with band energies, 2 runs (7 atoms, 108 k-points): 10 s (bands at 19 k-points) and 19 s (bands at 69 k-points) on 4 vCPUs (AMD EPYC).", "r²SCAN+SOC single point with band energies (7 atoms, 64 k-points, with a search for the band edges over many further k-points): 12 s on 16 vCPUs (AMD EPYC).", "Together these used 6.2 vCPU-minutes."]}}